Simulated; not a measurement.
{"formula": "Sr(OH)2", "space_group": "Pnma", "property": "elastic stiffness", "method": {"name": "r²SCAN, from the stresses under strains of about 1% with the atoms relaxed, at 0 K", "program": "our DFT code", "known_error": "In our tests of r²SCAN on semiconductors and insulators without moments, the bulk modulus was typically 6% from the measured one (167 crystals), and the shear modulus 4%, mostly too high (57)."}, "notes": ["The constants are the independent ones, in Voigt's notation, with x along a and y in the plane of a and b.", "The first three moduli are a polycrystal's, as Hill's means of Reuss's and Voigt's bounds, and they give the sound speeds and the Debye temperature. The hydrostatic bulk modulus is a single crystal's, in the limit of zero pressure. The minimum conductivity is Cahill's estimate of what vibrations alone would carry in the same solid fully disordered, at high temperature, and isn't the crystal's.", "An elastically stable crystal can still have unstable vibrations.", "The remaining notes are on the crystal's structure and ground state.", "The gap in r²SCAN is typically 20 to 30% too narrow, by our tests."], "values": {"bulk_modulus_GPa": 43.4, "shear_modulus_GPa": 23.7, "young_modulus_GPa": 60.2, "poisson_ratio": 0.27, "elastically_stable": true, "elastic_constants_GPa": {"C11": 83.1, "C12": 17.0, "C13": 16.0, "C22": 85.3, "C23": 31.2, "C33": 95.8, "C44": 14.9, "C55": 22.3, "C66": 20.6}, "density_g_per_cm3": 3.47, "hydrostatic_bulk_modulus_GPa": 43.1, "bulk_modulus_bounds_GPa": [43.1, 43.6], "shear_modulus_bounds_GPa": [22.5, 24.9], "universal_anisotropy_index": 0.54, "bulk_over_shear_modulus": 1.83, "young_moduli_along_x_y_z_GPa": [78.6, 73.4, 83.2], "linear_compressibilities_along_x_y_z_per_TPa": [9.25, 7.52, 6.44], "longitudinal_sound_speed_km_per_s": 4.65, "transverse_sound_speed_km_per_s": 2.61, "mean_sound_speed_km_per_s": 2.91, "debye_temperature_K": 382, "minimum_lattice_thermal_conductivity_W_per_m_K": 1.1}, "structure": {"cell": {"a": 9.833, "b": 3.915, "c": 6.041}, "sites": [["Sr", "4c", 0.1602, 0.25, 0.102], ["O", "4c", 0.3737, 0.25, 0.8706], ["O", "4c", 0.3939, 0.25, 0.3473], ["H", "4c", 0.4093, 0.25, 0.1885], ["H", "4c", 0.4717, 0.25, 0.8718]], "relaxed_in": "r²SCAN", "starting_structure": "a calculated one from the Materials Project"}, "ground_state": {"method": "r²SCAN", "program": "our DFT code", "energy_above_hull_meV_per_atom": 0, "magnetic_order": "none"}, "notes_on_the_results": {"notes": ["The remaining notes are on the crystal's structure and ground state.", "An estimate puts this formula's other structure higher. It rests on a stored DFT result in ABINIT's r²SCAN, shifted by a fit to the scale of our DFT code's r²SCAN. Only the shift depends on a structure that a learned potential relaxed."]}, "run_times": {"this_property": ["Our DFT code, r²SCAN relaxation in a fixed cell for the elastic constants, 7 runs (20 atoms, 96 k-points): from 9 s (3 steps) to 20 s (5 steps) on 16 vCPUs (AMD EPYC), summing to 94 s."]}}